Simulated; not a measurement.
{"formula": "CdZnGe2P4", "space_group": "I-4", "property": "point defect", "of": {"defect": "Cd on Zn's site"}, "method": {"name": "r²SCAN supercell at one k-point, searched from several starting structures in PBEsol, corrected for its size, and set against HSE06's band edges", "program": "VASP 6.6.1, with our DFT code for the band edges and the permittivity, and pydefect 0.10.1 for the correction", "known_error": "This sort of defect wasn't checked systematically, but donors' levels deeper than 0.1 eV were 0.4 eV from measured ones on average, and anion vacancies' 0.6 eV; formation energies were 0.5 eV off for Schottky and Frenkel pairs, nearly all in halides, and a like calculation of neutral oxygen vacancies was 0.8 eV off."}, "notes": ["Charges from +2 to −2 were calculated, in a supercell of 48 atoms whose images lie 10.4 Å apart. There, at one mean-value k-point, away from Γ, VASP relaxed 15 defect structures with PBEsol, and then, with r²SCAN, the best at each charge that the defect held. A relaxation stops, often at its first step in the second functional, once it is predicted to gain under 4 meV more in the first or 8 meV in the second, and that gain is counted. One that runs out of steps may have up to 50 meV left. The size correction (after Kumagai and Oba) uses a static permittivity of 12.8 to 12.9 by axis.", "An electron that might trap itself beside it wasn't sought. Only the nearest neighbours are listed, so longer bonds may be left out.", "The remaining notes are on the crystal's structure and ground state.", "The gap in r²SCAN is typically 20 to 30% too narrow, by our tests."], "structure": {"cell": {"a": 5.594, "c": 10.817}, "sites": [["Cd", "2a", 0, 0, 0], ["Zn", "2c", 0, 0.5, 0.25], ["Ge", "2b", 0, 0, 0.5], ["Ge", "2d", 0, 0.5, 0.75], ["P", "8g", 0.2311, 0.2379, 0.6302]], "relaxed_in": "r²SCAN", "starting_structure": "a calculated one from the Open Quantum Materials Database"}, "values": {"host_band_gap_eV": 1.84, "stable_charges": [0], "transition_levels": [], "formation_energy_with_fermi_level_at_valence_band_top_eV": {"0": 0.01}, "formation_energy_with_fermi_level_in_mid_gap_eV": 0.01, "growth_for_these_energies": {"favours_the_defect": "most", "chemical_potentials_from_elements_at_0_K_eV": {"Cd": 0.0, "Zn": -0.48}, "in_equilibrium_with": ["the phases into which the crystal would decompose, in its place", "solid CdGeP₂ from the Materials Project", "solid ZnGeP₂ from the Materials Project"]}}, "ground_state": {"method": "r²SCAN", "program": "our DFT code", "energy_above_hull_meV_per_atom": 12, "magnetic_order": "none"}, "notes_on_the_results": {"notes": ["Aligned by the mean electrostatic potential, HSE06's valence-band top lies 0.27 eV below r²SCAN's, and its conduction-band bottom 0.19 eV above r²SCAN's, whose gap is 1.38 eV with the supercell's settings. Unless it is said below, a deep level stays put while those edges move, so its depth changes by that edge's shift.", "The defect is neutral at every Fermi level, with no level in the gap.", "At a charge of 0, it has 4 P at 2.53 Å, where Zn had 4 P at 2.39 Å.", "These energies put the crystal 12 meV per atom above its competing phases of other formulas, which is within the functional's error, so it is taken as level with them, which narrows the chemical potentials' range or fixes them."]}, "run_times": {"this_property": ["Our DFT code, r²SCAN single point (8 atoms, 4×4×4 k-mesh): 5 s on 4 vCPUs (Intel Xeon 6975P-C).", "Our DFT code, HSE06 single point with band energies (8 atoms, 5×5×5 k-mesh, bands at 2 k-points): 71 s on 16 vCPUs (AMD EPYC).", "Our DFT code, r²SCAN single point with band energies (8 atoms, 128 k-points, bands at 4 k-points): 6 s on 4 vCPUs (AMD EPYC).", "Our DFT code, r²SCAN DFPT Γ-point phonons, permittivity and Born charges with their ground state (8 atoms, 128 k-points, 9×9×9 k-mesh for the density and further k-points of its own for the field's response): 1.7 min on 16 vCPUs (AMD EPYC).", "pydefect, finite-size charge corrections, 12 runs: 2 to 3 s each on 4 vCPUs, summing to 30 s.", "Its runs, timed or not, include those on the perfect crystal, and any on an element, but not those behind its hull of competing phases."]}}